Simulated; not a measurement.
{"material": "amorphous SiO₂/largely crystalline HfO₂ with an oxide layer of 75% Ge and 25% Ca", "family": "dipole layers between amorphous silica and largely crystalline hafnia", "design": {"dopant": "Ge", "codopant": "Ca", "share": 25}, "added_cations_1e14_per_cm2": {"Ca": 1.81, "Ge": 5.44}, "method": "Learned potentials made this structure. NEP89 quenched the two films, and PET-MAD relaxed them, and then, with every mass set to 25 u, melted the middle of the stack at 5000 K, held it at 3200 K for 4.5 ps, cooled it to 1400 K in 9 ps and then to 100 K, and relaxed it. r²SCAN at 500 eV (PAW, Γ point, dipole correction) then relaxed it for up to 12 steps, towards 0.12 eV/Å. Atoms tagged 0 stayed where the potentials put them, and those tagged 2 moved as one body. The undoped stacks' and crystalline oxides' values were calculated beforehand in the DFT code, with the same PAW files. A threshold shift is the vacuum step of a blank, which is the same stack with a layer of HfO₂, less this stack's.", "check_against_measurements": "This method missed its check: for six elements, differences between mean shifts were 0.32 V off, where 0.25 was allowed and predicting no change gives 0.44. That supports a large change's direction, and not its size. The other quantities are unchecked. No measured shift was compared for Ca. No measured shift was compared for Ge.", "limits": "There is no silicon channel, gate metal or fixed charge, and the layer was put at the interface by hand. The potentials have no explicit long-range electrostatics. PET-MAD's energies favour large dipoles more than r²SCAN's do, so it probably exaggerates differences between layers. The slab's free faces can set its gap. The melt's height is fixed by an assumed volume for each oxide, which the added thickness mostly repeats.", "note": "This is one small glass. Its step scatters from glass to glass by 0.6 to 1.2 V, depending on the layer, so only the mean of many is a prediction. A state's shares are as the DFT code divides it among the atoms, and another division would give other shares.", "zero_of_the_shifts": "The blank only adds HfO₂ to HfO₂, which should shift nothing, yet its vacuum step lies 0.26 ± 0.05 V from that of the stack with no layer, for an unknown cause. So the zero of these shifts is unsure by about that much, and those from the blank were mostly more negative than the measured ones. This layer's mean shift is negative from the blank and positive from the stack with no layer, so the calculation doesn't show which way it moves a threshold.", "threshold_shift_of_all_cells_V": {"mean": -0.26, "standard_error": 0.087, "cells": 128, "mean_from_the_stack_with_no_layer": 0.005}, "r2SCAN": {"vacuum_step_hafnia_less_silica_eV": -1.409, "slab_gap_eV": 3.74, "highest_filled_state_shares": {"O": 0.95, "Si": 0.0, "Hf": 0.05, "Ge": 0.0, "Ca": 0.0}, "lowest_empty_state_shares": {"O": 0.49, "Si": 0.0, "Hf": 0.31, "Ge": 0.19, "Ca": 0.01}, "threshold_shift_V": -0.176, "largest_force_left_eV_per_angstrom": 0.072, "dopants": {"Ca": {"effective_coordination_number": 4.68, "oxygen_bond_angstrom": 2.367, "share_of_its_oxygens_on_Si": 0.0, "share_of_its_oxygens_on_Hf": 0.8}, "Ge": {"effective_coordination_number": 4.46, "oxygen_bond_angstrom": 1.805, "share_of_its_oxygens_on_Si": 0.16, "share_of_its_oxygens_on_Hf": 0.76}}, "Si_O_Si_bridges": 45, "oxygens_on_one_Si": 6, "O_O_bonds": 0}, "structure_from_the_learned_potentials": {"cell_angstrom": [10.5, 10.5, 29.0], "elements": "O O Si O O O O Si O O O Si O O O Si O Si Si O O O O O O O Si O Si Si O O O Si O O Si O Si O Si O O O O Si O O Si O Si O O O O Si O O Si O O Si Si O O Si Si O Si Si O O O Hf O Hf O Hf Hf Hf Hf Hf O O O O O Hf O O O O O O O Hf O Hf O Hf O Hf O O Hf O Hf O Hf O O O Hf O O O O Hf O O O O O Hf O Hf Hf O O O Hf O Hf O O O O Hf O Hf O O O O O O O O O Ge O O Ge O O Ge O Ge Ca O O Ge Ca Ge O O", "tags": "0111011001111001111101001101100101010000011001100000110001111011000011011112221212222212111212112221222111221211112221221212112112111111222221211111111111111111111111", "positions_angstrom": [[8.967, 6.445, 8.27], [9.98, 0.184, 12.809], [2.252, 3.029, 11.606], [5.05, 6.688, 9.902], [9.405, 0.626, 8.156], [8.016, 6.085, 12.479], [9.278, 4.945, 10.421], [9.169, 3.607, 6.401], [5.308, 5.463, 5.443], [5.954, 1.268, 15.632], [8.235, 8.807, 12.665], [7.55, 7.532, 11.949], [3.444, 7.878, 11.649], [7.286, 8.563, 8.034], [1.901, 3.538, 7.683], [0.794, 0.49, 11.938], [8.414, 0.028, 10.637], [2.023, 4.359, 9.039], [9.629, 10.36, 9.551], [2.766, 9.517, 9.756], [4.008, 9.13, 7.523], [3.602, 4.728, 9.24], [6.119, 5.39, 7.875], [0.86, 5.498, 8.944], [4.458, 10.394, 11.507], [6.156, 1.908, 10.975], [3.455, 10.267, 8.518], [8.013, 3.404, 12.07], [3.168, 9.42, 11.318], [6.698, 5.622, 6.323], [3.082, 10.198, 5.361], [0.422, 0.426, 10.348], [2.336, 0.606, 7.695], [8.489, 10.354, 12.26], [7.866, 4.524, 5.976], [1.345, 1.936, 12.367], [9.377, 0.523, 6.529], [7.292, 7.122, 5.968], [1.704, 3.716, 6.081], [3.676, 7.601, 5.227], [1.979, 0.696, 6.1], [1.927, 9.877, 12.228], [5.974, 7.757, 12.153], [3.804, 6.419, 7.407], [4.608, 0.813, 9.041], [10.454, 5.339, 14.426], [5.859, 2.924, 13.486], [8.884, 2.026, 6.077], [8.414, 7.812, 8.945], [9.402, 3.874, 7.986], [4.685, 5.792, 8.598], [0.396, 0.261, 5.952], [1.518, 3.408, 10.229], [0.283, 6.937, 14.194], [2.661, 4.949, 5.518], [9.754, 5.168, 8.891], [0.123, 4.007, 5.719], [10.113, 4.687, 12.974], [6.852, 2.326, 12.392], [5.667, 8.263, 19.004], [7.794, 7.511, 10.369], [7.172, 8.71, 6.4], [8.85, 4.774, 11.968], [3.647, 2.352, 11.156], [8.358, 9.813, 6.031], [4.127, 9.036, 5.906], [3.829, 6.07, 5.824], [2.122, 2.226, 5.524], [4.756, 6.958, 11.479], [4.728, 1.262, 10.639], [5.762, 9.239, 5.734], [9.707, 8.784, 9.162], [7.516, 0.929, 12.971], [7.76, 5.485, 16.658], [2.436, 2.102, 15.509], [3.871, 9.147, 22.238], [0.37, 5.266, 23.718], [2.118, 1.311, 23.341], [1.624, 0.545, 16.402], [7.366, 3.903, 22.248], [4.072, 2.57, 18.762], [2.119, 6.563, 23.346], [9.109, 5.314, 21.766], [7.371, 7.711, 23.773], [9.107, 0.063, 21.755], [0.369, 7.709, 23.768], [6.146, 5.429, 18.154], [0.369, 3.9, 22.243], [7.179, 3.257, 16.901], [7.096, 7.438, 16.575], [0.355, 4.06, 20.077], [5.622, 8.033, 21.957], [6.671, 10.121, 17.573], [2.118, 5.312, 21.762], [0.566, 6.622, 19.632], [0.374, 8.127, 18.278], [7.366, 2.458, 23.77], [7.368, 9.149, 22.238], [9.115, 2.787, 21.954], [9.172, 5.622, 19.68], [9.118, 8.033, 21.954], [0.368, 9.148, 22.239], [7.363, 0.016, 23.712], [1.408, 7.272, 16.79], [5.551, 6.345, 19.733], [0.267, 9.285, 20.143], [9.114, 1.313, 23.34], [5.617, 2.787, 21.956], [2.167, 0.175, 19.696], [5.62, 5.315, 21.764], [3.848, 1.24, 20.205], [1.708, 4.242, 17.712], [0.15, 2.72, 18.461], [6.013, 2.055, 19.082], [3.87, 0.013, 23.711], [2.12, 2.784, 21.951], [0.369, 2.456, 23.763], [7.585, 8.32, 18.284], [5.616, 0.064, 21.752], [3.869, 7.708, 23.768], [9.176, 6.918, 17.96], [2.119, 8.034, 21.954], [7.566, 9.807, 20.046], [5.62, 6.562, 23.351], [3.718, 9.317, 20.162], [5.594, 3.335, 15.409], [5.617, 1.309, 23.341], [0.234, 1.204, 19.843], [3.734, 4.047, 20.067], [0.361, 0.016, 23.711], [5.403, 10.335, 19.551], [1.658, 9.715, 17.962], [2.151, 5.321, 19.541], [7.6, 6.916, 19.938], [3.6, 6.529, 19.169], [4.231, 0.48, 17.834], [7.366, 5.266, 23.728], [9.118, 6.564, 23.35], [3.866, 2.456, 23.77], [3.869, 3.9, 22.245], [2.116, 0.061, 21.758], [3.004, 6.949, 14.398], [3.869, 5.266, 23.72], [4.147, 3.447, 16.944], [2.09, 1.814, 18.33], [10.446, 1.544, 16.727], [7.529, 4.133, 20.124], [2.291, 4.377, 12.484], [9.297, 9.594, 18.13], [3.23, 5.391, 13.522], [9.055, 4.252, 18.146], [3.794, 4.441, 14.885], [9.292, 0.066, 19.793], [1.375, 9.5, 15.146], [4.485, 9.11, 15.741], [7.436, 3.076, 18.701], [9.224, 5.15, 15.414], [2.481, 3.767, 16.073], [8.193, 1.018, 16.524], [6.311, 5.181, 15.346], [4.545, 5.65, 12.398], [5.257, 10.416, 16.477], [4.92, 6.985, 16.118], [1.534, 7.758, 15.11], [1.313, 4.663, 15.024], [8.658, 1.736, 18.771]]}, "structure_after_r2SCAN": {"cell_angstrom": [10.5, 10.5, 29.0], "elements": "O O Si O O O O Si O O O Si O O O Si O Si Si O O O O O O O Si O Si Si O O O Si O O Si O Si O Si O O O O Si O O Si O Si O O O O Si O O Si O O Si Si O O Si Si O Si Si O O O Hf O Hf O Hf Hf Hf Hf Hf O O O O O Hf O O O O O O O Hf O Hf O Hf O Hf O O Hf O Hf O Hf O O O Hf O O O O Hf O O O O O Hf O Hf Hf O O O Hf O Hf O O O O Hf O Hf O O O O O O O O O Ge O O Ge O O Ge O Ge Ca O O Ge Ca Ge O O", "tags": "0111011001111001111101001101100101010000011001100000110001111011000011011112221212222212111212112221222111221211112221221212112112111111222221211111111111111111111111", "positions_angstrom": [[8.967, 6.445, 8.27], [10.054, 0.053, 12.793], [2.262, 2.93, 11.559], [5.084, 6.65, 9.914], [9.405, 0.626, 8.156], [8.179, 6.067, 12.503], [9.277, 4.891, 10.408], [9.169, 3.607, 6.401], [5.308, 5.463, 5.443], [6.044, 0.766, 15.561], [8.232, 8.777, 12.695], [7.607, 7.474, 11.97], [3.508, 7.787, 11.681], [7.286, 8.563, 8.034], [1.901, 3.538, 7.683], [0.854, 0.389, 11.912], [8.466, -0.022, 10.63], [2.019, 4.354, 9.039], [9.666, 10.332, 9.528], [2.814, 9.466, 9.757], [4.008, 9.13, 7.523], [3.593, 4.737, 9.243], [6.119, 5.39, 7.875], [0.86, 5.498, 8.944], [4.527, 10.301, 11.49], [6.203, 1.805, 10.924], [3.455, 10.267, 8.518], [7.879, 3.432, 12.054], [3.235, 9.326, 11.314], [6.698, 5.622, 6.323], [3.082, 10.198, 5.361], [0.474, 0.354, 10.324], [2.336, 0.606, 7.695], [8.552, 10.296, 12.245], [7.866, 4.524, 5.976], [1.362, 1.85, 12.333], [9.377, 0.523, 6.529], [7.292, 7.122, 5.968], [1.704, 3.716, 6.081], [3.676, 7.601, 5.227], [1.979, 0.696, 6.1], [1.996, 9.799, 12.219], [6.028, 7.602, 12.215], [3.804, 6.419, 7.407], [4.608, 0.813, 9.041], [10.546, 4.93, 14.384], [5.76, 2.628, 13.438], [8.884, 2.026, 6.077], [8.414, 7.812, 8.945], [9.402, 3.874, 7.986], [4.685, 5.792, 8.598], [0.396, 0.261, 5.952], [1.532, 3.357, 10.198], [0.401, 6.524, 14.192], [2.661, 4.949, 5.518], [9.754, 5.168, 8.891], [0.123, 4.007, 5.719], [10.14, 4.392, 12.903], [6.852, 2.234, 12.352], [5.745, 7.694, 18.954], [7.818, 7.517, 10.384], [7.172, 8.71, 6.4], [8.87, 4.693, 11.955], [3.669, 2.263, 11.149], [8.358, 9.813, 6.031], [4.127, 9.036, 5.906], [3.829, 6.07, 5.824], [2.122, 2.226, 5.524], [4.805, 6.842, 11.507], [4.757, 1.185, 10.637], [5.762, 9.239, 5.734], [9.726, 8.764, 9.122], [7.631, 0.914, 12.945], [7.867, 4.935, 16.636], [2.498, 1.645, 15.491], [3.94, 8.528, 22.205], [0.438, 4.646, 23.685], [2.187, 0.691, 23.308], [1.768, 0.057, 16.421], [7.435, 3.284, 22.215], [4.133, 1.998, 18.698], [2.188, 5.943, 23.313], [9.178, 4.694, 21.734], [7.44, 7.092, 23.74], [9.176, -0.557, 21.722], [0.438, 7.089, 23.736], [6.237, 4.898, 18.145], [0.437, 3.28, 22.21], [7.263, 2.709, 16.868], [7.2, 6.886, 16.539], [0.427, 3.472, 20.057], [5.69, 7.413, 21.924], [6.756, 9.573, 17.512], [2.186, 4.693, 21.73], [0.648, 6.04, 19.607], [0.446, 7.558, 18.267], [7.435, 1.839, 23.738], [7.437, 8.53, 22.205], [9.184, 2.167, 21.922], [9.258, 5.039, 19.658], [9.187, 7.413, 21.921], [0.436, 8.529, 22.207], [7.432, -0.603, 23.68], [1.49, 6.751, 16.771], [5.647, 5.786, 19.731], [0.32, 8.69, 20.12], [9.183, 0.693, 23.308], [5.686, 2.167, 21.924], [2.24, -0.403, 19.678], [5.689, 4.696, 21.732], [3.939, 0.645, 20.139], [1.779, 3.713, 17.685], [0.215, 2.152, 18.44], [6.078, 1.473, 19.016], [3.939, -0.606, 23.678], [2.189, 2.164, 21.919], [0.438, 1.837, 23.731], [7.663, 7.755, 18.249], [5.685, -0.556, 21.72], [3.938, 7.088, 23.736], [9.249, 6.35, 17.96], [2.188, 7.414, 21.921], [7.634, 9.242, 20.002], [5.689, 5.943, 23.318], [3.789, 8.728, 20.121], [5.636, 2.832, 15.402], [5.685, 0.69, 23.308], [0.299, 0.616, 19.815], [3.778, 3.422, 20.04], [0.429, -0.604, 23.678], [5.466, 9.761, 19.497], [1.724, 9.161, 17.952], [2.232, 4.742, 19.53], [7.688, 6.35, 19.937], [3.686, 5.954, 19.241], [4.288, -0.066, 17.726], [7.434, 4.647, 23.696], [9.186, 5.944, 23.317], [3.934, 1.836, 23.738], [3.938, 3.28, 22.212], [2.184, -0.559, 21.725], [3.137, 6.568, 14.435], [3.937, 4.646, 23.687], [4.212, 2.965, 16.915], [2.164, 1.259, 18.326], [10.546, 0.98, 16.718], [7.611, 3.527, 20.088], [2.33, 4.272, 12.443], [9.375, 9.027, 18.1], [3.401, 5.077, 13.509], [9.152, 3.686, 18.114], [3.864, 4.045, 14.868], [9.362, -0.517, 19.758], [1.512, 9.046, 15.141], [4.639, 8.57, 15.649], [7.506, 2.486, 18.658], [9.311, 4.714, 15.363], [2.536, 3.32, 16.021], [8.304, 0.457, 16.464], [6.408, 4.645, 15.339], [4.645, 5.47, 12.352], [5.366, 9.89, 16.392], [5.031, 6.459, 16.114], [1.651, 7.313, 15.12], [1.354, 4.184, 14.989], [8.738, 1.163, 18.736]]}, "run_times": ["melt and quench of 2 cells with the learned potential PET-MAD, 64 runs (166 atoms): 2,285 to 4,811 s each on 4 vCPUs (AMD EPYC, Intel Xeon).", "r²SCAN relaxation, 128 runs (166 atoms): 95 to 694 s each on 16 vCPUs (AMD EPYC, Intel Xeon).", "HSE06 single point, 4 runs (166 atoms): 393 to 558 s each on 16 vCPUs (AMD EPYC)."]}